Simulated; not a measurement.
{"formula": "SrSiN2", "space_group": "P2_1/c", "property": "point defect", "of": {"defect": "interstitial H"}, "method": {"name": "r²SCAN supercell at one k-point, searched from several starting structures in PBEsol, corrected for its size, and set against HSE06's band edges", "program": "VASP 6.6.1, with our DFT code for the band edges and the permittivity, and pydefect 0.10.1 for the correction", "known_error": "Hydrogen's levels were 0.07 eV from measured ones on average in eight semiconductors, though in wide gaps it came out deep where a shallow state is also seen; formation energies were 0.5 eV off for Schottky and Frenkel pairs, nearly all in halides, and a like calculation of neutral oxygen vacancies was 0.8 eV off."}, "notes": ["Charges from +1 to −1 were calculated, in a supercell of 64 atoms whose images lie 9.6 Å apart. There, at one mean-value k-point, away from Γ, VASP relaxed twelve defect structures with PBEsol, and then, with r²SCAN, the best at each charge that the defect held. A relaxation stops, often at its first step in the second functional, once it is predicted to gain under 4 meV more in the first or 8 meV in the second, and that gain is counted. One that runs out of steps may have up to 50 meV left. The size correction (after Kumagai and Oba) uses a static permittivity of 13.7 to 16.0 by axis.", "Only its likeliest places were calculated, so a lower one may have been missed. Only the nearest neighbours are listed, so longer bonds may be left out. HSE06 often makes so wide a gap too narrow, by a few tenths of an eV or, in the widest, by over 2 eV, so levels may lie further from one edge or both than is given, and one just inside the true gap may be missed. The edges' error also passes into the formation energies of charged states, and of those with a shallow or localised carrier.", "The remaining notes are on the crystal's structure and ground state.", "The gap in r²SCAN is typically 20 to 30% too narrow, by our tests."], "caution": "Some of these results are doubtful; see the notes after them.", "structure": {"cell": {"a": 5.995, "b": 7.273, "c": 5.509, "beta": 113.49}, "sites": [["Sr", "4e", 0.1617, 0.0707, 0.3241], ["Si", "4e", 0.3926, 0.6413, 0.4343], ["N", "4e", 0.2819, 0.7274, 0.1188], ["N", "4e", 0.2932, 0.0899, 0.9162]], "relaxed_in": "r²SCAN", "starting_structure": "a measured one from the Crystallography Open Database"}, "values": {"host_band_gap_eV": 4.08, "stable_charges": [1, -1], "transition_levels": [{"charges": "+1/-1", "above_valence_band_eV": 2.32, "below_conduction_band_eV": 1.76}], "formation_energy_with_fermi_level_at_valence_band_top_eV": {"+1": -0.58, "-1": 4.05}, "formation_energy_with_fermi_level_in_mid_gap_eV": 1.46, "growth_for_these_energies": {"favours_the_defect": "most", "chemical_potentials_from_elements_at_0_K_eV": {"H": -0.71}, "in_equilibrium_with": ["H₂ gas at 1000 K and 1 bar"]}}, "ground_state": {"method": "r²SCAN", "program": "our DFT code", "energy_above_hull_meV_per_atom": 0, "magnetic_order": "none"}, "notes_on_the_results": {"notes": ["Aligned by the mean electrostatic potential, HSE06's valence-band top lies 0.58 eV below r²SCAN's, and its conduction-band bottom 0.09 eV above r²SCAN's, whose gap is 3.41 eV with the supercell's settings. Unless it is said below, a deep level stays put while those edges move, so its depth changes by that edge's shift.", "The level (+1/−1) takes more than one electron at once (negative U), and there the charge 0 lies 0.86 eV higher with its electron self-trapped (and its self-interaction taken out).", "At a charge of +1, it has 1 N at 1.02 Å. At a charge of −1, it has 1 Si at 1.72 Å and 2 Sr at 2.09 to 2.23 Å.", "These further numbers aren't settled. The distortion that traps the electron costs 2.01 eV, so that its light would peak at 1.17 eV.", "With the Fermi level at the valence-band top, the formation energy is 2.60 eV at a charge of 0. By these runs that charge is never stable.", "H₂ is taken as no richer than at 1000 K and 1 bar, and all else is at 0 K. With the Fermi level less than 0.58 eV above the valence-band top, or less than 0.02 eV below the conduction-band bottom, its energy is below zero, so it would form until it had pushed the Fermi level back."]}, "run_times": {"this_property": ["Our DFT code, r²SCAN single point (16 atoms, 48 k-points): 7 s on 4 vCPUs (AMD EPYC).", "Our DFT code, HSE06 single point with band energies (16 atoms, 24 k-points, bands at 3 k-points): 47 s on 16 vCPUs (AMD EPYC).", "Our DFT code, r²SCAN single point with band energies (16 atoms, 90 k-points, bands at 4 k-points): 13 s on 4 vCPUs (AMD EPYC).", "Our DFT code, r²SCAN DFPT Γ-point phonons, permittivity and Born charges with their ground state (16 atoms, 48 k-points, further k-points of its own for the field's response): 28 s on 16 vCPUs (AMD EPYC).", "pydefect, finite-size charge corrections, 20 runs: 2 to 5 s each on 4 vCPUs (AMD EPYC), summing to 52 s.", "Its runs, timed or not, include those on the perfect crystal, and any on an element, but not those behind its hull of competing phases."]}}